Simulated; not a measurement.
{"material": "amorphous MgSrO₂ on 4H-SiC", "family": "amorphous insulators on GaN and silicon carbide", "design": {"channel": "4H-SiC", "host": "Mg", "guest": "Sr", "share": 0.5, "nitrogen": 0}, "what": "one periodic stack of amorphous MgSrO₂ and 4H-SiC(0001), with two interfaces", "formula": "Mg27Sr27C120H24O66Si120", "method": "Quenched from the melt with the learned potential PET-MAD, and partly relaxed in r²SCAN with the channel's inner planes held. The barriers use this stack's line-up, HSE06 edges for the channel, and dielectric-dependent PBE0 edges for the vibrating glass. The channel is two mirrored halves, whose backs are capped with hydrogen and face each other across a gap.", "check_against_measurements": {"summary": "Barriers for holes were compared with 18 photoemission values from three groups, mostly of simple oxides on GaN. A change of insulator within one group's values was 0.63 eV off, against 1.03 eV for predicting no change, but among the metal oxides alone it was hardly better than predicting no change. Barriers for electrons failed the same check (1.6 eV off, no better than no change), and oxynitrides, the interface's own dipole and the other properties are unchecked.", "properties": {"barrier for holes": {"bar": "missed, with an error in a change of 0.63 eV, where 0.5 was allowed and predicting no change gives 1.03", "least_change_taken_as_resolved": "0.65 eV"}}, "failed": {"barrier for electrons": "an error in a change of 1.63 eV, against a bar of 0.50 and 1.60 for predicting no change"}}, "known_limit": "Against 12 measured cases on GaN and SiC, ten of this method's conduction edges were within about 0.8 eV, as often high as low. MgO's was about 3 eV too low, and that of an oxide of Al and Ti 1.5 eV too high. So a change in the barrier for electrons between insulators was no better than predicting none.", "caveats": ["By our own rule, a cell is partly crystallised if its cations' strongest Bragg peak is over half a perfect crystal's. Glassy ones have 0.15 to 0.4 of it, and some lie between.", "The hybrid's gaps of these glasses can miss those of real films by about 2 eV either way. Silica's is 9.9 eV against a measured 8.9 (Afanas'ev and Stesmans, 2000), and MgO's barriers on GaN are 2.3 eV for holes and 0.1 for electrons, against a measured 1.2 and 2.8 (Supardan and colleagues, 2019)."], "quench_ps": 13.8, "partly_crystallised": false, "strongest_bragg_peak_of_the_cations": 0.222, "barriers_ev": {"electrons": 0.807, "holes": 0.977}, "r2scan_gap_at_one_k_point_ev": 1.394, "largest_force_left_ev_angstrom": 0.351, "structure_from_learned_potential": {"lattice_angstrom": [[9.228, 5.328, 0.0], [-9.228, 5.328, 0.0], [0.0, 0.0, 49.328]], "sites_fractional": [["Si", 0.9993, 0.5041, 0.5567], ["Si", 0.1661, 0.8359, 0.5569], ["Si", 0.9989, 0.0012, 0.5483], ["Si", 0.1622, 0.3347, 0.5579], ["Si", 0.3342, 0.6726, 0.5575], ["Si", 0.3346, 0.1665, 0.5561], ["Si", 0.5009, 0.5044, 0.5579], ["Si", 0.6657, 0.8342, 0.5573], ["Si", 0.4937, 0.9984, 0.5564], ["Si", 0.6666, 0.3366, 0.5477], ["Si", 0.8315, 0.6691, 0.5567], ["Si", 0.8346, 0.1728, 0.5564], ["C", 0.1659, 0.6695, 0.5434], ["C", 0.3313, 0.0004, 0.5427], ["C", 0.1675, 0.1698, 0.5432], ["C", 0.3315, 0.501, 0.5446], ["C", 0.5016, 0.8366, 0.5432], ["C", 0.4988, 0.3362, 0.5429], ["C", 0.6663, 0.6693, 0.5435], ["C", 0.8319, 0.0033, 0.5431], ["C", 0.6644, 0.1667, 0.5431], ["C", 0.8334, 0.504, 0.5423], ["C", 0.9991, 0.8337, 0.5426], ["C", 0.9991, 0.3366, 0.5433], ["Si", 0.1673, 0.6672, 0.5052], ["Si", 0.3328, 0.9991, 0.5047], ["Si", 0.1674, 0.1679, 0.5042], ["Si", 0.3328, 0.5009, 0.5057], ["Si", 0.4996, 0.833, 0.5051], ["Si", 0.4992, 0.3341, 0.504], ["Si", 0.6658, 0.6671, 0.5052], ["Si", 0.8323, 0.0003, 0.5041], ["Si", 0.6661, 0.1658, 0.504], ["Si", 0.834, 0.5014, 0.5038], ["Si", 1.0, 0.8328, 0.504], ["Si", 0.0007, 0.3346, 0.505], ["C", 0.1667, 0.5, 0.4919], ["C", 0.3333, 0.8333, 0.4919], ["C", 0.1667, 1.0, 0.4919], ["C", 0.3333, 0.3333, 0.4919], ["C", 0.5, 0.6667, 0.4919], ["C", 0.5, 0.1667, 0.4919], ["C", 0.6667, 0.5, 0.4919], ["C", 0.8333, 0.8333, 0.4919], ["C", 0.6667, 1.0, 0.4919], ["C", 0.8333, 0.3333, 0.4919], ["C", 0.0, 0.6667, 0.4919], ["C", 0.0, 0.1667, 0.4919], ["Si", 0.1667, 0.5, 0.4535], ["Si", 0.3333, 0.8333, 0.4535], ["Si", 0.1667, 1.0, 0.4535], ["Si", 0.3333, 0.3333, 0.4535], ["Si", 0.5, 0.6667, 0.4535], ["Si", 0.5, 0.1667, 0.4535], ["Si", 0.6667, 0.5, 0.4535], ["Si", 0.8333, 0.8333, 0.4535], ["Si", 0.6667, 1.0, 0.4535], ["Si", 0.8333, 0.3333, 0.4535], ["Si", 0.0, 0.6667, 0.4535], ["Si", 0.0, 0.1667, 0.4535], ["C", 0.1667, 0.6667, 0.4407], ["C", 0.3333, 0.0, 0.4407], ["C", 0.1667, 0.1667, 0.4407], ["C", 0.3333, 0.5, 0.4407], ["C", 0.5, 0.8333, 0.4407], ["C", 0.5, 0.3333, 0.4407], ["C", 0.6667, 0.6667, 0.4407], ["C", 0.8333, 0.0, 0.4407], ["C", 0.6667, 0.1667, 0.4407], ["C", 0.8333, 0.5, 0.4407], ["C", 0.0, 0.8333, 0.4407], ["C", 0.0, 0.3333, 0.4407], ["Si", 0.1667, 0.6667, 0.4024], ["Si", 0.3333, 0.0, 0.4024], ["Si", 0.1667, 0.1667, 0.4024], ["Si", 0.3333, 0.5, 0.4024], ["Si", 0.5, 0.8333, 0.4024], ["Si", 0.5, 0.3333, 0.4024], ["Si", 0.6667, 0.6667, 0.4024], ["Si", 0.8333, 0.0, 0.4024], ["Si", 0.6667, 0.1667, 0.4024], ["Si", 0.8333, 0.5, 0.4024], ["Si", 0.0, 0.8333, 0.4024], ["Si", 0.0, 0.3333, 0.4024], ["C", 1.0, 0.5, 0.3898], ["C", 0.1667, 0.8333, 0.3898], ["C", 0.0, 0.0, 0.3898], ["C", 0.1667, 0.3333, 0.3898], ["C", 0.3333, 0.6667, 0.3898], ["C", 0.3333, 0.1667, 0.3898], ["C", 0.5, 0.5, 0.3898], ["C", 0.6667, 0.8333, 0.3898], ["C", 0.5, 1.0, 0.3898], ["C", 0.6667, 0.3333, 0.3898], ["C", 0.8333, 0.6667, 0.3898], ["C", 0.8333, 0.1667, 0.3898], ["Si", 1.0, 0.5, 0.3514], ["Si", 0.1667, 0.8333, 0.3514], ["Si", 0.0, 0.0, 0.3514], ["Si", 0.1667, 0.3333, 0.3514], ["Si", 0.3333, 0.6667, 0.3514], ["Si", 0.3333, 0.1667, 0.3514], ["Si", 0.5, 0.5, 0.3514], ["Si", 0.6667, 0.8333, 0.3514], ["Si", 0.5, 1.0, 0.3514], ["Si", 0.6667, 0.3333, 0.3514], ["Si", 0.8333, 0.6667, 0.3514], ["Si", 0.8333, 0.1667, 0.3514], ["C", 0.1667, 0.6667, 0.3386], ["C", 0.3333, 0.0, 0.3386], ["C", 0.1667, 0.1667, 0.3386], ["C", 0.3333, 0.5, 0.3386], ["C", 0.5, 0.8333, 0.3386], ["C", 0.5, 0.3333, 0.3386], ["C", 0.6667, 0.6667, 0.3386], ["C", 0.8333, 0.0, 0.3386], ["C", 0.6667, 0.1667, 0.3386], ["C", 0.8333, 0.5, 0.3386], ["C", 0.0, 0.8333, 0.3386], ["C", 0.0, 0.3333, 0.3386], ["H", 0.1667, 0.6667, 0.3169], ["H", 0.3333, 0.0, 0.3169], ["H", 0.1667, 0.1667, 0.3169], ["H", 0.3333, 0.5, 0.3169], ["H", 0.5, 0.8333, 0.3169], ["H", 0.5, 0.3333, 0.3169], ["H", 0.6667, 0.6667, 0.3169], ["H", 0.8333, 0.0, 0.3169], ["H", 0.6667, 0.1667, 0.3169], ["H", 0.8333, 0.5, 0.3169], ["H", 0.0, 0.8333, 0.3169], ["H", 0.0, 0.3333, 0.3169], ["Si", 0.0027, 0.5048, 0.9986], ["Si", 0.1683, 0.8363, 0.9972], ["Si", 0.9995, 0.0033, 0.9977], ["Si", 0.1685, 0.3319, 0.9987], ["Si", 0.3346, 0.6676, 0.9971], ["Si", 0.3332, 0.1683, 0.0], ["Si", 0.4993, 0.5009, 0.9973], ["Si", 0.6634, 0.8377, 0.9983], ["Si", 0.4983, 0.0005, 0.9993], ["Si", 0.6633, 0.335, 0.9996], ["Si", 0.8324, 0.6692, 0.0073], ["Si", 0.8339, 0.1706, 0.0095], ["C", 0.1675, 0.6693, 0.0113], ["C", 0.3328, 0.0005, 0.0125], ["C", 0.1641, 0.165, 0.0127], ["C", 0.3334, 0.5007, 0.0115], ["C", 0.4991, 0.8344, 0.0123], ["C", 0.5001, 0.3363, 0.0127], ["C", 0.6654, 0.6705, 0.0119], ["C", 0.8331, 0.001, 0.0125], ["C", 0.665, 0.1691, 0.0131], ["C", 0.8335, 0.5011, 0.0125], ["C", 0.0006, 0.8367, 0.0117], ["C", 0.0029, 0.3384, 0.0127], ["Si", 0.1678, 0.6678, 0.05], ["Si", 0.333, 0.9992, 0.0505], ["Si", 0.1666, 0.1666, 0.0506], ["Si", 0.3335, 0.4999, 0.05], ["Si", 0.4989, 0.8328, 0.0504], ["Si", 0.4993, 0.3339, 0.0507], ["Si", 0.6649, 0.6669, 0.0512], ["Si", 0.8334, 0.9993, 0.0516], ["Si", 0.6648, 0.1665, 0.0519], ["Si", 0.8335, 0.4999, 0.0515], ["Si", 0.0017, 0.8352, 0.0511], ["Si", 0.0022, 0.3354, 0.0517], ["C", 0.1667, 0.5, 0.0637], ["C", 0.3333, 0.8333, 0.0637], ["C", 0.1667, 1.0, 0.0637], ["C", 0.3333, 0.3333, 0.0637], ["C", 0.5, 0.6667, 0.0637], ["C", 0.5, 0.1667, 0.0637], ["C", 0.6667, 0.5, 0.0637], ["C", 0.8333, 0.8333, 0.0637], ["C", 0.6667, 1.0, 0.0637], ["C", 0.8333, 0.3333, 0.0637], ["C", 0.0, 0.6667, 0.0637], ["C", 0.0, 0.1667, 0.0637], ["Si", 0.1667, 0.5, 0.1021], ["Si", 0.3333, 0.8333, 0.1021], ["Si", 0.1667, 1.0, 0.1021], ["Si", 0.3333, 0.3333, 0.1021], ["Si", 0.5, 0.6667, 0.1021], ["Si", 0.5, 0.1667, 0.1021], ["Si", 0.6667, 0.5, 0.1021], ["Si", 0.8333, 0.8333, 0.1021], ["Si", 0.6667, 1.0, 0.1021], ["Si", 0.8333, 0.3333, 0.1021], ["Si", 0.0, 0.6667, 0.1021], ["Si", 0.0, 0.1667, 0.1021], ["C", 0.1667, 0.6667, 0.1149], ["C", 0.3333, 0.0, 0.1149], ["C", 0.1667, 0.1667, 0.1149], ["C", 0.3333, 0.5, 0.1149], ["C", 0.5, 0.8333, 0.1149], ["C", 0.5, 0.3333, 0.1149], ["C", 0.6667, 0.6667, 0.1149], ["C", 0.8333, 0.0, 0.1149], ["C", 0.6667, 0.1667, 0.1149], ["C", 0.8333, 0.5, 0.1149], ["C", 0.0, 0.8333, 0.1149], ["C", 0.0, 0.3333, 0.1149], ["Si", 0.1667, 0.6667, 0.1531], ["Si", 0.3333, 0.0, 0.1531], ["Si", 0.1667, 0.1667, 0.1531], ["Si", 0.3333, 0.5, 0.1531], ["Si", 0.5, 0.8333, 0.1531], ["Si", 0.5, 0.3333, 0.1531], ["Si", 0.6667, 0.6667, 0.1531], ["Si", 0.8333, 0.0, 0.1531], ["Si", 0.6667, 0.1667, 0.1531], ["Si", 0.8333, 0.5, 0.1531], ["Si", 0.0, 0.8333, 0.1531], ["Si", 0.0, 0.3333, 0.1531], ["C", 1.0, 0.5, 0.1658], ["C", 0.1667, 0.8333, 0.1658], ["C", 0.0, 0.0, 0.1658], ["C", 0.1667, 0.3333, 0.1658], ["C", 0.3333, 0.6667, 0.1658], ["C", 0.3333, 0.1667, 0.1658], ["C", 0.5, 0.5, 0.1658], ["C", 0.6667, 0.8333, 0.1658], ["C", 0.5, 1.0, 0.1658], ["C", 0.6667, 0.3333, 0.1658], ["C", 0.8333, 0.6667, 0.1658], ["C", 0.8333, 0.1667, 0.1658], ["Si", 1.0, 0.5, 0.2042], ["Si", 0.1667, 0.8333, 0.2042], ["Si", 0.0, 0.0, 0.2042], ["Si", 0.1667, 0.3333, 0.2042], ["Si", 0.3333, 0.6667, 0.2042], ["Si", 0.3333, 0.1667, 0.2042], ["Si", 0.5, 0.5, 0.2042], ["Si", 0.6667, 0.8333, 0.2042], ["Si", 0.5, 1.0, 0.2042], ["Si", 0.6667, 0.3333, 0.2042], ["Si", 0.8333, 0.6667, 0.2042], ["Si", 0.8333, 0.1667, 0.2042], ["C", 0.1667, 0.6667, 0.217], ["C", 0.3333, 0.0, 0.217], ["C", 0.1667, 0.1667, 0.217], ["C", 0.3333, 0.5, 0.217], ["C", 0.5, 0.8333, 0.217], ["C", 0.5, 0.3333, 0.217], ["C", 0.6667, 0.6667, 0.217], ["C", 0.8333, 0.0, 0.217], ["C", 0.6667, 0.1667, 0.217], ["C", 0.8333, 0.5, 0.217], ["C", 0.0, 0.8333, 0.217], ["C", 0.0, 0.3333, 0.217], ["H", 0.1667, 0.6667, 0.2386], ["H", 0.3333, 0.0, 0.2386], ["H", 0.1667, 0.1667, 0.2386], ["H", 0.3333, 0.5, 0.2386], ["H", 0.5, 0.8333, 0.2386], ["H", 0.5, 0.3333, 0.2386], ["H", 0.6667, 0.6667, 0.2386], ["H", 0.8333, 0.0, 0.2386], ["H", 0.6667, 0.1667, 0.2386], ["H", 0.8333, 0.5, 0.2386], ["H", 0.0, 0.8333, 0.2386], ["H", 0.0, 0.3333, 0.2386], ["O", 0.8478, 0.6748, 0.5887], ["Sr", 0.5352, 0.7209, 0.693], ["O", 0.1468, 0.0437, 0.8292], ["O", 0.512, 0.2026, 0.751], ["O", 0.7896, 0.5551, 0.9172], ["O", 0.6537, 0.8037, 0.736], ["Mg", 0.7773, 0.0545, 0.6643], ["O", 0.1836, 0.3458, 0.8485], ["O", 0.2882, 0.1196, 0.9177], ["O", 0.1644, 0.8494, 0.9649], ["Mg", 0.6657, 0.4999, 0.8061], ["O", 0.0773, 0.584, 0.8933], ["Mg", 0.8495, 0.2633, 0.8196], ["O", 0.5329, 0.3837, 0.8353], ["O", 0.8394, 0.3502, 0.8566], ["Mg", 0.3183, 0.7425, 0.788], ["Mg", 0.8477, 0.6146, 0.6711], ["Sr", 0.9487, 0.3463, 0.6239], ["Mg", 0.3394, 0.0078, 0.9451], ["Mg", 0.7924, 0.0031, 0.7809], ["Mg", 0.7072, 0.2812, 0.7657], ["O", 0.7155, 0.4596, 0.6451], ["O", 0.3237, 0.5922, 0.7636], ["O", 0.3417, 0.6905, 0.5899], ["Sr", 0.4229, 0.54, 0.8337], ["O", 0.9828, 0.5068, 0.5888], ["O", 0.7705, 0.8757, 0.6761], ["O", 0.3351, 0.7319, 0.827], ["O", 0.5654, 0.8798, 0.786], ["Mg", 0.5457, 0.8959, 0.8248], ["Sr", 0.3905, 0.1691, 0.8072], ["O", 0.9937, 0.495, 0.9661], ["O", 0.3392, 0.1708, 0.5881], ["O", 0.2403, 0.8468, 0.7665], ["Sr", 0.1142, 0.5326, 0.8476], ["Sr", 0.4763, 0.89, 0.8801], ["Sr", 0.8274, 0.1204, 0.9466], ["Mg", 0.4928, 0.8502, 0.9436], ["Mg", 0.3724, 0.4264, 0.7622], ["O", 0.6415, 0.0702, 0.6411], ["O", 0.3316, 0.1701, 0.9675], ["O", 0.3452, 0.3393, 0.7263], ["Mg", 0.6586, 0.0032, 0.6063], ["O", 0.5069, 0.012, 0.9666], ["Sr", 0.0625, 0.8769, 0.7929], ["O", 0.3423, 0.6734, 0.9646], ["O", 0.8661, 0.6596, 0.808], ["Sr", 0.2173, 0.0858, 0.7402], ["Mg", 0.9095, 0.5175, 0.7916], ["Mg", 0.5388, 0.71, 0.7669], ["Sr", 0.3281, 0.5042, 0.6199], ["Mg", 0.1094, 0.2018, 0.8185], ["Sr", 0.7826, 0.6604, 0.7409], ["Sr", 0.8606, 0.029, 0.7204], ["Sr", 0.5112, 0.3471, 0.9337], ["O", 0.6094, 0.7888, 0.8489], ["Mg", 0.8286, 0.4406, 0.9433], ["Mg", 0.2909, 0.0923, 0.6711], ["O", 0.9517, 0.9677, 0.7615], ["O", 0.6698, 0.3334, 0.9672], ["Mg", 0.6442, 0.2853, 0.8434], ["Sr", 0.5152, 0.2081, 0.6228], ["O", 0.9804, 0.1481, 0.6507], ["Mg", 0.3034, 0.8268, 0.6139], ["Sr", 0.0557, 0.332, 0.7628], ["Sr", 0.8539, 0.1549, 0.8835], ["Sr", 0.1645, 0.6495, 0.7283], ["Mg", 0.8685, 0.4599, 0.8914], ["O", 0.2385, 0.2627, 0.7848], ["O", 0.5644, 0.0759, 0.8416], ["O", 0.4838, 0.2012, 0.6868], ["Sr", 0.8302, 0.3627, 0.7061], ["O", 0.0196, 0.4331, 0.8031], ["O", 0.5158, 0.5117, 0.9652], ["O", 0.3224, 0.2491, 0.6465], ["O", 0.8208, 0.1683, 0.5888], ["Sr", 0.7733, 0.7879, 0.9242], ["O", 0.6673, 0.8528, 0.9659], ["Mg", 0.5156, 0.3208, 0.7196], ["O", 0.6785, 0.8482, 0.59], ["O", 0.0509, 0.3686, 0.7148], ["Sr", 0.1679, 0.1361, 0.8788], ["O", 0.7159, 0.3369, 0.8034], ["O", 0.3509, 0.8685, 0.9193], ["O", 0.0103, 0.6415, 0.6928], ["O", 0.6902, 0.0862, 0.6974], ["O", 0.9511, 0.8921, 0.8882], ["O", 0.4778, 0.5528, 0.6582], ["O", 0.5093, 0.5056, 0.5902], ["O", 0.3627, 0.827, 0.6968], ["Sr", 0.1291, 0.1015, 0.6149], ["Sr", 0.6963, 0.6773, 0.6241], ["Mg", 0.1546, 0.1557, 0.9432], ["Mg", 0.0028, 0.6799, 0.6132], ["O", 0.3233, 0.9561, 0.6483], ["O", 0.1538, 0.3169, 0.9664], ["O", 0.8875, 0.1001, 0.8161], ["O", 0.4903, 0.9994, 0.5895], ["O", 0.049, 0.207, 0.915], ["Mg", 0.5062, 0.0253, 0.6751], ["Mg", 0.539, 0.4094, 0.6677], ["Mg", 0.9671, 0.9439, 0.6669], ["O", 0.6633, 0.9397, 0.9138], ["Sr", 0.1524, 0.4779, 0.9308], ["O", 0.1443, 0.316, 0.5905], ["O", 0.1198, 0.0486, 0.6942], ["O", 0.8278, 0.3034, 0.9174], ["O", 0.9546, 0.7869, 0.6441], ["Mg", 0.1866, 0.7596, 0.6683], ["O", 0.8622, 0.48, 0.753], ["O", 0.152, 0.6436, 0.6351], ["Sr", 0.525, 0.9807, 0.7391], ["O", 0.9865, 0.0027, 0.965], ["Sr", 0.1961, 0.315, 0.6854], ["Sr", 0.8534, 0.8454, 0.8447], ["Sr", 0.0925, 0.7902, 0.9138], ["O", 0.6729, 0.5049, 0.702], ["O", 0.1599, 0.8402, 0.5896], ["O", 0.788, 0.1541, 0.7582], ["O", 0.5674, 0.5501, 0.7786]]}, "structure_after_r2scan": {"lattice_angstrom": [[9.228, 5.328, 0.0], [-9.228, 5.328, 0.0], [0.0, 0.0, 49.328]], "sites_fractional": [["Si", 0.9988, 0.4991, 0.5562], ["Si", 0.1665, 0.8317, 0.5568], ["Si", 0.9989, 0.999, 0.5479], ["Si", 0.1628, 0.3317, 0.5579], ["Si", 0.3347, 0.6686, 0.557], ["Si", 0.3324, 0.162, 0.5569], ["Si", 0.5, 0.5015, 0.5581], ["Si", 0.6663, 0.829, 0.5566], ["Si", 0.4938, 0.9945, 0.556], ["Si", 0.6662, 0.3342, 0.5482], ["Si", 0.8309, 0.6654, 0.5561], ["Si", 0.8342, 0.1697, 0.5565], ["C", 0.1659, 0.666, 0.5432], ["C", 0.331, 0.9976, 0.5429], ["C", 0.1674, 0.1671, 0.5433], ["C", 0.3315, 0.498, 0.5444], ["C", 0.5019, 0.8333, 0.5429], ["C", 0.4974, 0.3325, 0.5435], ["C", 0.6657, 0.6649, 0.543], ["C", 0.8318, 0.0006, 0.5429], ["C", 0.6643, 0.1645, 0.5431], ["C", 0.8332, 0.5007, 0.542], ["C", 0.9996, 0.8318, 0.5427], ["C", 0.9992, 0.3328, 0.5433], ["Si", 0.1674, 0.6666, 0.5052], ["Si", 0.3327, 0.9987, 0.5049], ["Si", 0.1673, 0.1673, 0.5043], ["Si", 0.3328, 0.5003, 0.5058], ["Si", 0.4996, 0.8323, 0.5051], ["Si", 0.4992, 0.3334, 0.5044], ["Si", 0.6655, 0.6661, 0.5051], ["Si", 0.8326, 0.0001, 0.5041], ["Si", 0.6663, 0.1659, 0.5041], ["Si", 0.8335, 0.5005, 0.5038], ["Si", 0.0001, 0.8326, 0.504], ["Si", 0.0007, 0.3339, 0.5052], ["C", 0.1667, 0.5, 0.4919], ["C", 0.3333, 0.8333, 0.4919], ["C", 0.1667, 1.0, 0.4919], ["C", 0.3333, 0.3333, 0.4919], ["C", 0.5, 0.6667, 0.4919], ["C", 0.5, 0.1667, 0.4919], ["C", 0.6667, 0.5, 0.4919], ["C", 0.8333, 0.8333, 0.4919], ["C", 0.6667, 1.0, 0.4919], ["C", 0.8333, 0.3333, 0.4919], ["C", 0.0, 0.6667, 0.4919], ["C", 0.0, 0.1667, 0.4919], ["Si", 0.1667, 0.5, 0.4535], ["Si", 0.3333, 0.8333, 0.4535], ["Si", 0.1667, 1.0, 0.4535], ["Si", 0.3333, 0.3333, 0.4535], ["Si", 0.5, 0.6667, 0.4535], ["Si", 0.5, 0.1667, 0.4535], ["Si", 0.6667, 0.5, 0.4535], ["Si", 0.8333, 0.8333, 0.4535], ["Si", 0.6667, 1.0, 0.4535], ["Si", 0.8333, 0.3333, 0.4535], ["Si", 0.0, 0.6667, 0.4535], ["Si", 0.0, 0.1667, 0.4535], ["C", 0.1667, 0.6667, 0.4407], ["C", 0.3333, 0.0, 0.4407], ["C", 0.1667, 0.1667, 0.4407], ["C", 0.3333, 0.5, 0.4407], ["C", 0.5, 0.8333, 0.4407], ["C", 0.5, 0.3333, 0.4407], ["C", 0.6667, 0.6667, 0.4407], ["C", 0.8333, 0.0, 0.4407], ["C", 0.6667, 0.1667, 0.4407], ["C", 0.8333, 0.5, 0.4407], ["C", 0.0, 0.8333, 0.4407], ["C", 0.0, 0.3333, 0.4407], ["Si", 0.1667, 0.6667, 0.4024], ["Si", 0.3333, 0.0, 0.4024], ["Si", 0.1667, 0.1667, 0.4024], ["Si", 0.3333, 0.5, 0.4024], ["Si", 0.5, 0.8333, 0.4024], ["Si", 0.5, 0.3333, 0.4024], ["Si", 0.6667, 0.6667, 0.4024], ["Si", 0.8333, 0.0, 0.4024], ["Si", 0.6667, 0.1667, 0.4024], ["Si", 0.8333, 0.5, 0.4024], ["Si", 0.0, 0.8333, 0.4024], ["Si", 0.0, 0.3333, 0.4024], ["C", 1.0, 0.5, 0.3898], ["C", 0.1667, 0.8333, 0.3898], ["C", 0.0, 0.0, 0.3898], ["C", 0.1667, 0.3333, 0.3898], ["C", 0.3333, 0.6667, 0.3898], ["C", 0.3333, 0.1667, 0.3898], ["C", 0.5, 0.5, 0.3898], ["C", 0.6667, 0.8333, 0.3898], ["C", 0.5, 1.0, 0.3898], ["C", 0.6667, 0.3333, 0.3898], ["C", 0.8333, 0.6667, 0.3898], ["C", 0.8333, 0.1667, 0.3898], ["Si", 1.0, 0.5, 0.3514], ["Si", 0.1667, 0.8333, 0.3514], ["Si", 0.0, 0.0, 0.3514], ["Si", 0.1667, 0.3333, 0.3514], ["Si", 0.3333, 0.6667, 0.3514], ["Si", 0.3333, 0.1667, 0.3514], ["Si", 0.5, 0.5, 0.3514], ["Si", 0.6667, 0.8333, 0.3514], ["Si", 0.5, 1.0, 0.3514], ["Si", 0.6667, 0.3333, 0.3514], ["Si", 0.8333, 0.6667, 0.3514], ["Si", 0.8333, 0.1667, 0.3514], ["C", 0.1667, 0.6667, 0.3386], ["C", 0.3333, 0.0, 0.3386], ["C", 0.1667, 0.1667, 0.3386], ["C", 0.3333, 0.5, 0.3386], ["C", 0.5, 0.8333, 0.3386], ["C", 0.5, 0.3333, 0.3386], ["C", 0.6667, 0.6667, 0.3386], ["C", 0.8333, 0.0, 0.3386], ["C", 0.6667, 0.1667, 0.3386], ["C", 0.8333, 0.5, 0.3386], ["C", 0.0, 0.8333, 0.3386], ["C", 0.0, 0.3333, 0.3386], ["H", 0.1667, 0.6667, 0.3169], ["H", 0.3333, 0.0, 0.3169], ["H", 0.1667, 0.1667, 0.3169], ["H", 0.3333, 0.5, 0.3169], ["H", 0.5, 0.8333, 0.3169], ["H", 0.5, 0.3333, 0.3169], ["H", 0.6667, 0.6667, 0.3169], ["H", 0.8333, 0.0, 0.3169], ["H", 0.6667, 0.1667, 0.3169], ["H", 0.8333, 0.5, 0.3169], ["H", 0.0, 0.8333, 0.3169], ["H", 0.0, 0.3333, 0.3169], ["Si", 0.0039, 0.504, 0.9987], ["Si", 0.1706, 0.835, 0.9975], ["Si", 0.0018, 0.0009, 0.9982], ["Si", 0.1689, 0.3288, 0.999], ["Si", 0.3353, 0.6653, 0.9972], ["Si", 0.3349, 0.1668, 0.0002], ["Si", 0.5012, 0.4993, 0.9972], ["Si", 0.6641, 0.8349, 0.9987], ["Si", 0.4999, 0.9981, 0.9995], ["Si", 0.6644, 0.3331, 0.9997], ["Si", 0.8335, 0.6675, 0.0069], ["Si", 0.8346, 0.1693, 0.0092], ["C", 0.1688, 0.6678, 0.0115], ["C", 0.3347, 0.9995, 0.0127], ["C", 0.1661, 0.1636, 0.013], ["C", 0.3343, 0.4987, 0.0114], ["C", 0.4996, 0.8321, 0.0125], ["C", 0.5014, 0.3349, 0.0127], ["C", 0.6665, 0.6686, 0.0122], ["C", 0.8343, 0.0003, 0.0125], ["C", 0.6661, 0.1674, 0.0133], ["C", 0.8343, 0.4998, 0.0125], ["C", 0.0019, 0.8345, 0.012], ["C", 0.0032, 0.3366, 0.0127], ["Si", 0.168, 0.6675, 0.0499], ["Si", 0.3333, 0.9989, 0.0505], ["Si", 0.167, 0.1662, 0.0506], ["Si", 0.3338, 0.4993, 0.0498], ["Si", 0.4988, 0.8323, 0.0504], ["Si", 0.4996, 0.3338, 0.0505], ["Si", 0.665, 0.6664, 0.0511], ["Si", 0.8335, 0.9994, 0.0515], ["Si", 0.6648, 0.1661, 0.0518], ["Si", 0.8335, 0.5, 0.0514], ["Si", 0.0018, 0.8344, 0.0511], ["Si", 0.0022, 0.3351, 0.0516], ["C", 0.1667, 0.5, 0.0637], ["C", 0.3333, 0.8333, 0.0637], ["C", 0.1667, 1.0, 0.0637], ["C", 0.3333, 0.3333, 0.0637], ["C", 0.5, 0.6667, 0.0637], ["C", 0.5, 0.1667, 0.0637], ["C", 0.6667, 0.5, 0.0637], ["C", 0.8333, 0.8333, 0.0637], ["C", 0.6667, 1.0, 0.0637], ["C", 0.8333, 0.3333, 0.0637], ["C", 0.0, 0.6667, 0.0637], ["C", 0.0, 0.1667, 0.0637], ["Si", 0.1667, 0.5, 0.1021], ["Si", 0.3333, 0.8333, 0.1021], ["Si", 0.1667, 1.0, 0.1021], ["Si", 0.3333, 0.3333, 0.1021], ["Si", 0.5, 0.6667, 0.1021], ["Si", 0.5, 0.1667, 0.1021], ["Si", 0.6667, 0.5, 0.1021], ["Si", 0.8333, 0.8333, 0.1021], ["Si", 0.6667, 1.0, 0.1021], ["Si", 0.8333, 0.3333, 0.1021], ["Si", 0.0, 0.6667, 0.1021], ["Si", 0.0, 0.1667, 0.1021], ["C", 0.1667, 0.6667, 0.1149], ["C", 0.3333, 0.0, 0.1149], ["C", 0.1667, 0.1667, 0.1149], ["C", 0.3333, 0.5, 0.1149], ["C", 0.5, 0.8333, 0.1149], ["C", 0.5, 0.3333, 0.1149], ["C", 0.6667, 0.6667, 0.1149], ["C", 0.8333, 0.0, 0.1149], ["C", 0.6667, 0.1667, 0.1149], ["C", 0.8333, 0.5, 0.1149], ["C", 0.0, 0.8333, 0.1149], ["C", 0.0, 0.3333, 0.1149], ["Si", 0.1667, 0.6667, 0.1531], ["Si", 0.3333, 0.0, 0.1531], ["Si", 0.1667, 0.1667, 0.1531], ["Si", 0.3333, 0.5, 0.1531], ["Si", 0.5, 0.8333, 0.1531], ["Si", 0.5, 0.3333, 0.1531], ["Si", 0.6667, 0.6667, 0.1531], ["Si", 0.8333, 0.0, 0.1531], ["Si", 0.6667, 0.1667, 0.1531], ["Si", 0.8333, 0.5, 0.1531], ["Si", 0.0, 0.8333, 0.1531], ["Si", 0.0, 0.3333, 0.1531], ["C", 1.0, 0.5, 0.1658], ["C", 0.1667, 0.8333, 0.1658], ["C", 0.0, 0.0, 0.1658], ["C", 0.1667, 0.3333, 0.1658], ["C", 0.3333, 0.6667, 0.1658], ["C", 0.3333, 0.1667, 0.1658], ["C", 0.5, 0.5, 0.1658], ["C", 0.6667, 0.8333, 0.1658], ["C", 0.5, 1.0, 0.1658], ["C", 0.6667, 0.3333, 0.1658], ["C", 0.8333, 0.6667, 0.1658], ["C", 0.8333, 0.1667, 0.1658], ["Si", 1.0, 0.5, 0.2042], ["Si", 0.1667, 0.8333, 0.2042], ["Si", 0.0, 0.0, 0.2042], ["Si", 0.1667, 0.3333, 0.2042], ["Si", 0.3333, 0.6667, 0.2042], ["Si", 0.3333, 0.1667, 0.2042], ["Si", 0.5, 0.5, 0.2042], ["Si", 0.6667, 0.8333, 0.2042], ["Si", 0.5, 1.0, 0.2042], ["Si", 0.6667, 0.3333, 0.2042], ["Si", 0.8333, 0.6667, 0.2042], ["Si", 0.8333, 0.1667, 0.2042], ["C", 0.1667, 0.6667, 0.217], ["C", 0.3333, 0.0, 0.217], ["C", 0.1667, 0.1667, 0.217], ["C", 0.3333, 0.5, 0.217], ["C", 0.5, 0.8333, 0.217], ["C", 0.5, 0.3333, 0.217], ["C", 0.6667, 0.6667, 0.217], ["C", 0.8333, 0.0, 0.217], ["C", 0.6667, 0.1667, 0.217], ["C", 0.8333, 0.5, 0.217], ["C", 0.0, 0.8333, 0.217], ["C", 0.0, 0.3333, 0.217], ["H", 0.1667, 0.6667, 0.2386], ["H", 0.3333, 0.0, 0.2386], ["H", 0.1667, 0.1667, 0.2386], ["H", 0.3333, 0.5, 0.2386], ["H", 0.5, 0.8333, 0.2386], ["H", 0.5, 0.3333, 0.2386], ["H", 0.6667, 0.6667, 0.2386], ["H", 0.8333, 0.0, 0.2386], ["H", 0.6667, 0.1667, 0.2386], ["H", 0.8333, 0.5, 0.2386], ["H", 0.0, 0.8333, 0.2386], ["H", 0.0, 0.3333, 0.2386], ["O", 0.8477, 0.6684, 0.588], ["Sr", 0.5548, 0.7125, 0.6905], ["O", 0.149, 0.0152, 0.8324], ["O", 0.525, 0.1654, 0.7521], ["O", 0.7882, 0.5343, 0.9161], ["O", 0.6664, 0.7638, 0.7336], ["Mg", 0.7976, 0.0309, 0.6624], ["O", 0.217, 0.3336, 0.8489], ["O", 0.3015, 0.1174, 0.9183], ["O", 0.1701, 0.8478, 0.9652], ["Mg", 0.695, 0.4713, 0.8051], ["O", 0.0868, 0.5722, 0.894], ["Mg", 0.9037, 0.2877, 0.8178], ["O", 0.5625, 0.3619, 0.8357], ["O", 0.8657, 0.3308, 0.8566], ["Mg", 0.2644, 0.6384, 0.7918], ["Mg", 0.8416, 0.5445, 0.6691], ["Sr", 0.9304, 0.3409, 0.6255], ["Mg", 0.3486, 0.0041, 0.945], ["Mg", 0.8229, 0.0059, 0.78], ["Mg", 0.7242, 0.2578, 0.7669], ["O", 0.7116, 0.3918, 0.6437], ["O", 0.3451, 0.5563, 0.7655], ["O", 0.3446, 0.6844, 0.5894], ["Sr", 0.4545, 0.5199, 0.8325], ["O", 0.9805, 0.497, 0.5882], ["O", 0.8018, 0.8534, 0.6719], ["O", 0.357, 0.6977, 0.8273], ["O", 0.6154, 0.8694, 0.7855], ["Mg", 0.5593, 0.8685, 0.8231], ["Sr", 0.4034, 0.1339, 0.8122], ["O", 0.9962, 0.4948, 0.9662], ["O", 0.33, 0.1609, 0.5891], ["O", 0.168, 0.7359, 0.7718], ["Sr", 0.1432, 0.5152, 0.8508], ["Sr", 0.4825, 0.8653, 0.8791], ["Sr", 0.8388, 0.1076, 0.9466], ["Mg", 0.4995, 0.8455, 0.9438], ["Mg", 0.3993, 0.396, 0.7633], ["O", 0.6337, 0.0148, 0.6418], ["O", 0.3345, 0.1669, 0.9678], ["O", 0.3571, 0.3048, 0.727], ["Mg", 0.6578, 0.9875, 0.6052], ["O", 0.5108, 0.0073, 0.967], ["Sr", 0.0618, 0.8692, 0.7931], ["O", 0.3435, 0.669, 0.9647], ["O", 0.8858, 0.643, 0.8087], ["Sr", 0.2332, 0.0594, 0.7398], ["Mg", 0.9698, 0.5477, 0.7858], ["Mg", 0.5624, 0.6874, 0.7675], ["Sr", 0.3221, 0.5026, 0.6208], ["Mg", 0.139, 0.1873, 0.8194], ["Sr", 0.7871, 0.6138, 0.7368], ["Sr", 0.8751, 0.9886, 0.7184], ["Sr", 0.5163, 0.3444, 0.9332], ["O", 0.6375, 0.7791, 0.8496], ["Mg", 0.8297, 0.4253, 0.943], ["Mg", 0.2954, 0.0605, 0.6722], ["O", 0.9825, 0.9789, 0.7599], ["O", 0.6712, 0.3294, 0.9673], ["Mg", 0.6695, 0.2565, 0.8421], ["Sr", 0.5058, 0.1728, 0.6225], ["O", 0.9949, 0.1878, 0.6517], ["Mg", 0.3021, 0.8102, 0.6135], ["Sr", 0.0826, 0.2984, 0.7636], ["Sr", 0.8579, 0.1281, 0.8835], ["Sr", 0.1623, 0.6147, 0.7273], ["Mg", 0.879, 0.4412, 0.891], ["O", 0.2695, 0.2342, 0.7869], ["O", 0.558, 0.0435, 0.8413], ["O", 0.4761, 0.1387, 0.6908], ["Sr", 0.8294, 0.2937, 0.7099], ["O", 0.072, 0.4576, 0.8016], ["O", 0.521, 0.5101, 0.965], ["O", 0.3364, 0.2267, 0.6497], ["O", 0.817, 0.1602, 0.589], ["Sr", 0.7746, 0.7705, 0.9255], ["O", 0.6696, 0.8473, 0.9664], ["Mg", 0.5245, 0.2787, 0.7195], ["O", 0.6824, 0.8384, 0.5892], ["O", 0.0719, 0.3596, 0.7159], ["Sr", 0.1766, 0.1199, 0.88], ["O", 0.7457, 0.3137, 0.8039], ["O", 0.3622, 0.8652, 0.919], ["O", 0.0152, 0.6581, 0.6927], ["O", 0.6932, 0.0309, 0.6966], ["O", 0.9632, 0.8764, 0.8922], ["O", 0.4936, 0.5352, 0.6568], ["O", 0.5064, 0.503, 0.5904], ["O", 0.3648, 0.7857, 0.6954], ["Sr", 0.1318, 0.1129, 0.6194], ["Sr", 0.7002, 0.6699, 0.6241], ["Mg", 0.1621, 0.1471, 0.9438], ["Mg", 0.0028, 0.6626, 0.6108], ["O", 0.3188, 0.9263, 0.6479], ["O", 0.1499, 0.307, 0.9669], ["O", 0.9395, 0.1323, 0.8096], ["O", 0.4918, 0.9914, 0.5889], ["O", 0.058, 0.1955, 0.915], ["Mg", 0.508, 0.9829, 0.6753], ["Mg", 0.5403, 0.3806, 0.6659], ["Mg", 0.9748, 0.8366, 0.6746], ["O", 0.6717, 0.9265, 0.9138], ["Sr", 0.1526, 0.4644, 0.9315], ["O", 0.1485, 0.3124, 0.5905], ["O", 0.1209, 0.0117, 0.6938], ["O", 0.842, 0.2916, 0.9181], ["O", 0.9334, 0.7151, 0.6432], ["Mg", 0.1978, 0.7326, 0.6679], ["O", 0.8694, 0.4511, 0.7517], ["O", 0.1572, 0.6179, 0.6346], ["Sr", 0.5495, 0.9509, 0.7395], ["O", 0.9902, 0.9961, 0.9656], ["Sr", 0.2029, 0.2924, 0.6866], ["Sr", 0.8664, 0.7937, 0.8492], ["Sr", 0.1034, 0.7771, 0.9153], ["O", 0.6792, 0.451, 0.6992], ["O", 0.1607, 0.8288, 0.5896], ["O", 0.8058, 0.1376, 0.7529], ["O", 0.5959, 0.5243, 0.7776]]}, "definitions": "The barrier for holes is the channel's valence edge less the insulator's, and that for electrons is the insulator's conduction edge less the channel's. By our own rule, the glass's valence edge passes over one filled level for every 20 anions, which in oxides usually puts it 0.2 to 0.7 eV under the highest, and with nitrogen can put it further. Its conduction edge passes over up to as many empty levels that are spread over fewer than ten atoms.", "run_times": ["r²SCAN and HSE06 on the channel's crystal (8 atoms): 8 s on 16 vCPUs (Intel Xeon).", "melt, quench and vibrations of the glass with PET-MAD, 6 runs (116 atoms): 2,060 to 2,735 s each on 4 vCPUs (AMD EPYC).", "r²SCAN relaxation of the glass in the DFT code, 6 runs (116 atoms): 131 to 851 s each on 16 vCPUs (AMD EPYC).", "levels of the glass in the DFT code, once with HSE06 and twice with dielectric-dependent PBE0, 6 runs (116 atoms): 345 to 571 s each on 16 vCPUs (AMD EPYC, Intel Xeon).", "melt and quench of the insulator on the channel with PET-MAD, 10 runs (288 atoms): 709 to 2,894 s each on 16 vCPUs (AMD EPYC, Intel Xeon).", "r²SCAN relaxation of the stack in the DFT code, 10 runs (384 atoms): 237 to 1,064 s each on 16 vCPUs (AMD EPYC, Intel Xeon)."]}